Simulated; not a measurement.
{"conductor": "Rh (fcc)", "boundary": "Σ9 (221)[1-10] symmetric tilt boundary", "disorientation_deg": 38.9, "guest": "Ti", "series": ["The resistance that guests add to the Σ9 (221)[1-10] symmetric tilt boundary of Rh (fcc)", "The resistance that Ti adds to conductors' grain boundaries"], "method": "Landauer transmission at zero bias between two semi-infinite perfect crystals, from plane-wave PAW DFT in our DFT code, in r²SCAN, PBEsol and LAK (the meta-GGA of Lebeda, Aschebrock and Kümmel), all on one structure. The junction's potential comes from a slab of 78 atoms, with about 15 Å or more of each crystal, k-points that span 38 Å or more, a Gaussian smearing of 0.1 eV and no search for lower electronic states. Each crystal's potential comes from a bulk run of its own. The plane waves fade out smoothly around 450 eV in r²SCAN, 360 eV in PBEsol and 570 eV in LAK. The conductance per area, G, is averaged over the electrons' energies at 300 K, with the atoms at rest, and is summed over 667 inequivalent k-points in r²SCAN, which the program refined. With G₁ and G₂ the perfect crystals' ballistic conductances, the specific resistance is 1/G − (1/G₁ + 1/G₂)/2, a formula that takes the arriving electrons' directions to be randomised. 1 fΩ m² is 10⁻¹⁵ Ω m². Those sizes and methods are of the cell with 4.62 guests per nm². The clean boundary has the same cutoffs, in its own repeat.", "structure_found_by": "The clean boundary is flat, ordered and at 0 K. 1,850 trials on interatomic potentials, ranked by the learned potential PET-MAD, proposed its forms. r²SCAN relaxed the best in a periodic bicrystal, whose boundaries are about 12 Å apart, and this is the lowest that ended soundly, or the simplest that ties with it. It was then set between two perfect crystals at r²SCAN's lattice, which were held at the offset of that bicrystal's grains, and r²SCAN relaxed the 19 Å between them again, in a slab with about 7 Å or more of each. At 1.15 guests per nm², a learned potential proposed the guest's sites, r²SCAN relaxed 6 of them, and the lowest sound one was taken. Each denser cell starts from that site in a smaller repeat, with no new search, so it needn't be the lowest form at its coverage, and whether it would form wasn't calculated. Every cell was relaxed as a bicrystal with guests at one of its two boundaries, whose grains could part and slide, and then between perfect crystals as the clean one was. The guests are an ordered array, and not a random one. The dilute guest had no moment over 0.1 μB, so no cell has spin.", "tests": "On 15 ordered grain boundaries in 11 conductors, 25 Å of each crystal in the slab changed the resistance by at most 0.5%. Relaxing a region about 10 Å thicker around each of those boundaries changed its resistance by at most 2%. As a second code, SIESTA with TBtrans repeated 200 of our smaller ordered boundaries in PBEsol, on the same structures and by the same formula. Of those, 95 had a guest, and 183 were drawn at random. It gave no result on 2 more. Our DFT code's whole resistance differed from SIESTA's by a median 1.3%, and by at most 20%. In seven null tests, in which the guest was the host's own atom in a shaken supercell, the resistance came within 1.5% of the clean boundary's, and our margin for a real change is twice that. Without the refined run, what the guests add in the main method moved by a median 0.2% of the clean boundary's resistance, and by at most 3%, in 51 cells of 19 cases. A null test at copper's coherent twin was then 3.6% off, so without that run the margin is 7% at a boundary that reflects under a tenth.", "lab_check": "We found no usable measurement of what a known amount of an impurity adds to a boundary's resistance. On elemental metals' clean boundaries this method missed its lab check, as in earlier studies, since real polycrystals resisted up to several times as much.", "the_dilute_site": {"about": "In r²SCAN, PBEsol and RPBE, on r²SCAN's structures, scaled to each method's lattice, at a fixed length and at 0 K. A negative energy favours the boundary over the guest's lowest site in the bulk. In 20 tests, twice the area moved such an energy by about 0.04 eV on average (3 to 6% of the mean size), and by 0.2 eV at most. The lab check above isn't of these energies.", "sort": "in place of Rh", "distance_from_the_boundary's_plane_A": 3.53, "segregation_energy_eV": {"r²SCAN": -0.18, "PBEsol": -0.18, "RPBE": -0.16}}, "by_coverage": [{"guests_per_nm2": 1.15, "guests'_spacing_along_their_rows_and_between_those_A": [9.7, 9.0], "doubts": ["Some of these results are doubtful; see the notes after them."], "results": {"r²SCAN": {"specific_resistance_fOhm_m2": 0.456, "conductance_per_fOhm_m2": 1.112, "perfect_crystal's_ballistic_conductance_per_fOhm_m2": 2.26, "percent_of_channels_reflected": 50.8, "program's_estimate_of_the_k_sum's_error_in_the_conductance_percent": 0.9}, "PBEsol": {"specific_resistance_fOhm_m2": 0.46, "conductance_per_fOhm_m2": 1.104, "perfect_crystal's_ballistic_conductance_per_fOhm_m2": 2.25, "percent_of_channels_reflected": 50.8, "program's_estimate_of_the_k_sum's_error_in_the_conductance_percent": 0.8}, "LAK": {"specific_resistance_fOhm_m2": 0.449, "conductance_per_fOhm_m2": 1.125, "perfect_crystal's_ballistic_conductance_per_fOhm_m2": 2.27, "percent_of_channels_reflected": 50.5, "program's_estimate_of_the_k_sum's_error_in_the_conductance_percent": 0.9}}, "clean_boundary's_specific_resistance_fOhm_m2": {"r²SCAN": 0.404, "PBEsol": 0.407, "LAK": 0.397}, "added_resistance_fOhm_m2": {"r²SCAN": 0.052, "PBEsol": 0.053, "LAK": 0.052}, "added_as_percent_of_the_clean": {"r²SCAN": 13, "PBEsol": 13, "LAK": 13}, "agreement": "All 3 methods with a value have it raise the resistance, by 13%.", "in_r²SCAN": {"guest's_neighbours_within_1.25_times_its_shortest_bonds_A": {"Rh": [2.62, 2.65, 2.65, 2.67, 2.67, 2.67, 2.67, 2.68, 2.68, 2.74, 2.75, 2.75]}, "widening_over_the_clean_boundary_A": 0.01, "grains'_slide_from_the_start_A": 0.02, "largest_change_in_a_distance_under_3.5_A_from_the_start_A": 0.02, "guest's_Bader_charge_e": 1.56}, "notes_on_the_results": {"doubts": ["In r²SCAN and PBEsol and LAK this cell or the clean one lacks the second, refined self-consistent run, so their difference is less sure."]}}, {"guests_per_nm2": 2.31, "guests'_spacing_along_their_rows_and_between_those_A": [5.4, 8.1], "doubts": ["Some of these results are doubtful; see the notes after them."], "results": {"r²SCAN": {"specific_resistance_fOhm_m2": 0.523, "conductance_per_fOhm_m2": 1.035, "perfect_crystal's_ballistic_conductance_per_fOhm_m2": 2.26, "percent_of_channels_reflected": 54.1, "program's_estimate_of_the_k_sum's_error_in_the_conductance_percent": 0.8}, "PBEsol": {"specific_resistance_fOhm_m2": 0.523, "conductance_per_fOhm_m2": 1.032, "perfect_crystal's_ballistic_conductance_per_fOhm_m2": 2.24, "percent_of_channels_reflected": 54.0, "program's_estimate_of_the_k_sum's_error_in_the_conductance_percent": 0.8}, "LAK": {"specific_resistance_fOhm_m2": 0.515, "conductance_per_fOhm_m2": 1.047, "perfect_crystal's_ballistic_conductance_per_fOhm_m2": 2.27, "percent_of_channels_reflected": 54.0, "program's_estimate_of_the_k_sum's_error_in_the_conductance_percent": 0.8}}, "clean_boundary's_specific_resistance_fOhm_m2": {"r²SCAN": 0.404, "PBEsol": 0.407, "LAK": 0.397}, "added_resistance_fOhm_m2": {"r²SCAN": 0.118, "PBEsol": 0.116, "LAK": 0.119}, "added_as_percent_of_the_clean": {"r²SCAN": 29, "PBEsol": 28, "LAK": 30}, "agreement": "All 3 methods with a value have it raise the resistance, by 28% to 30%.", "in_r²SCAN": {"guest's_neighbours_within_1.25_times_its_shortest_bonds_A": {"Rh": [2.61, 2.66, 2.66, 2.66, 2.67, 2.68, 2.68, 2.69, 2.69, 2.75, 2.75, 2.75]}, "widening_over_the_clean_boundary_A": 0.01, "grains'_slide_from_the_start_A": 0.05, "largest_change_in_a_distance_under_3.5_A_from_the_start_A": 0.06, "guest's_Bader_charge_e": 1.57}, "notes_on_the_results": {"doubts": ["In r²SCAN and PBEsol and LAK this cell or the clean one lacks the second, refined self-consistent run, so their difference is less sure."]}}, {"guests_per_nm2": 4.62, "guests'_spacing_along_their_rows_and_between_those_A": [2.7, 8.1], "doubts": ["Some of these results are doubtful; see the notes after them."], "results": {"r²SCAN": {"specific_resistance_fOhm_m2": 0.636, "conductance_per_fOhm_m2": 0.9266, "perfect_crystal's_ballistic_conductance_per_fOhm_m2": 2.26, "percent_of_channels_reflected": 59.0, "program's_estimate_of_the_k_sum's_error_in_the_conductance_percent": 0.8}, "PBEsol": {"specific_resistance_fOhm_m2": 0.636, "conductance_per_fOhm_m2": 0.9249, "perfect_crystal's_ballistic_conductance_per_fOhm_m2": 2.25, "percent_of_channels_reflected": 58.8, "program's_estimate_of_the_k_sum's_error_in_the_conductance_percent": 0.8}, "LAK": {"specific_resistance_fOhm_m2": 0.63, "conductance_per_fOhm_m2": 0.9355, "perfect_crystal's_ballistic_conductance_per_fOhm_m2": 2.28, "percent_of_channels_reflected": 58.9, "program's_estimate_of_the_k_sum's_error_in_the_conductance_percent": 0.8}}, "clean_boundary's_specific_resistance_fOhm_m2": {"r²SCAN": 0.404, "PBEsol": 0.407, "LAK": 0.397}, "added_resistance_fOhm_m2": {"r²SCAN": 0.232, "PBEsol": 0.229, "LAK": 0.233}, "added_as_percent_of_the_clean": {"r²SCAN": 57, "PBEsol": 56, "LAK": 59}, "agreement": "All 3 methods with a value have it raise the resistance, by 56% to 59%.", "in_r²SCAN": {"guest's_neighbours_within_1.25_times_its_shortest_bonds_A": {"Rh": [2.63, 2.63, 2.64, 2.66, 2.66, 2.67, 2.67, 2.72, 2.72, 2.74], "Ti": [2.69, 2.69]}, "widening_over_the_clean_boundary_A": 0.03, "grains'_slide_from_the_start_A": 0.08, "largest_change_in_a_distance_under_3.5_A_from_the_start_A": 0.05, "guest's_Bader_charge_e": 1.45}, "notes_on_the_results": {"doubts": ["In r²SCAN and PBEsol and LAK this cell or the clean one lacks the second, refined self-consistent run, so their difference is less sure."]}}], "the_boundary": {"about": "In r²SCAN, for the clean boundary in the periodic bicrystal. A bond joins atoms within 3.24 Å. An atom is disturbed if its neighbours lie, as a root mean square, over a tenth of the shortest bond from their places in either grain.", "lattice_constants_A": [3.801, 3.801, 3.801], "energy_J_m2": 1.179, "excess_volume_A3_per_A2": 0.27, "repeat's_area_A2": 21.7, "the_boundary's_plane_is": "a glide plane", "disturbed_atoms_per_nm2": 36.9, "net_bonds_missing_per_nm2": 27.7, "shortest_distances_A": {"bicrystal": {"Rh–Rh": 2.49}, "bulk": {"Rh–Rh": 2.69}}}, "structure_at_4.62_guests_per_nm2": {"guest's_place_among_the_atoms_between_counted_from_0": 9, "repeat_in_the_plane_A": [[2.6874, 0.0, 0.0], [0.0, 8.0623, 0.0]], "lower_crystal": {"fills_the_heights_below_A": 2.681, "vectors_A": [[-2.6874, 0.0, 0.0], [0.0, -8.0623, 0.0], [1.3437, 2.2395, 0.6334]], "atoms_A": [["Rh", 2.015, 6.039, 6.164]]}, "atoms_between_A": [["Rh", 0.671, 2.897, 2.996], ["Rh", 2.015, 5.145, 3.622], ["Rh", 0.671, 7.394, 4.271], ["Rh", 2.015, 1.582, 4.883], ["Rh", 0.671, 3.807, 5.54], ["Rh", 2.015, 6.062, 6.177], ["Rh", 0.671, 0.192, 6.836], ["Rh", 2.015, 2.423, 7.426], ["Rh", 0.671, 4.765, 8.082], ["Ti", 2.015, 6.915, 8.783], ["Rh", 0.671, 1.088, 9.301], ["Rh", 2.015, 3.405, 9.945], ["Rh", 0.671, 5.55, 10.644], ["Rh", 2.015, 7.916, 11.222], ["Rh", 0.671, 2.032, 11.776], ["Rh", 2.014, 6.085, 12.883], ["Rh", 0.671, 3.922, 13.427], ["Rh", 2.014, 1.601, 14.02], ["Rh", 0.671, 7.476, 14.691], ["Rh", 2.014, 5.215, 15.336], ["Rh", 0.671, 2.978, 15.953], ["Rh", 2.014, 0.751, 16.574], ["Rh", 0.671, 6.574, 17.221], ["Rh", 2.014, 4.32, 17.85], ["Rh", 0.671, 2.091, 18.481], ["Rh", 2.014, 7.918, 19.12], ["Rh", 0.671, 5.674, 19.736], ["Rh", 2.014, 3.435, 20.383], ["Rh", 0.671, 1.196, 21.01], ["Rh", 2.014, 7.014, 21.648]], "upper_crystal": {"fills_the_heights_above_A": 21.962, "vectors_A": [[2.6874, 0.0, 0.0], [0.0, 8.0623, 0.0], [-1.3437, -2.2395, 0.6334]], "atoms_A": [["Rh", 0.671, 2.094, 18.478]]}}, "run_times": ["r²SCAN relaxation between two leads, in our DFT code (52 atoms): 14 s on one H200.", "r²SCAN relaxation of a bicrystal and its third vector, in our DFT code, 2 runs (76 to 152 atoms): 12 to 15 s each on one H100.", "r²SCAN relaxation of a bicrystal and its third vector, in our DFT code, 2 runs (76 to 152 atoms): 35 to 89 s each on 32 vCPUs (AMD EPYC, Intel Xeon).", "r²SCAN relaxation between two leads, in our DFT code, 3 runs (52 to 208 atoms): 12 to 23 s each on one H100.", "r²SCAN transmission in our DFT code, 4 runs (78 to 312 atoms): 41 to 410 s each on one H100.", "PBEsol transmission in our DFT code, 3 runs (78 to 312 atoms): 73 to 362 s each on one H100.", "LAK transmission in our DFT code, 3 runs (78 to 312 atoms): 68 to 459 s each on one H100.", "PBEsol transmission in our DFT code (78 atoms): 831 s on 32 vCPUs (Intel Xeon).", "LAK transmission in our DFT code (78 atoms): 751 s on 32 vCPUs (Intel Xeon).", "r²SCAN relaxation of a bicrystal and its third vector, in our DFT code, 2 runs (38 atoms): 23 to 135 s each on 16 vCPUs (AMD EPYC, Intel Xeon)."]}